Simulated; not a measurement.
{"series": "Mo in place of Al at the interfaces of NiAl (CsCl type)", "what_changes": "the other material or the faces that meet", "about": "These values are gathered from the members' own records, and the series may have further members that aren't given here. A pair of members is compared in the methods that have both. The methods disagree on it if two put it in opposite orders, each by more than any stated margin, and it's otherwise too close to tell if one is within that margin. Signs are counted likewise. A percentage is null where the mean size is within the margin. Agreement between methods doesn't show that they're right.", "quantities": [{"quantity": "segregation energy, in eV: the guest's lowest form at the interface less its lowest in the bulk, so negative where it's bound", "methods_and_checks": ["r²SCAN relaxations, from a learned potential's search, with the other methods as single points on those structures, scaled to their own lattices. They're at 0 K, with one guest in a small periodic cell. A guest is kept to its named sort of site, in the bulk too, though it may prefer another. In our tests on 6 cases at interfaces, twice the area moved the lowest segregation energy by 0.04 eV on average (8% of the mean size, and at most 0.11 eV), and the change in the work of separation by 0.07 eV on average (8% of the mean size, and at most 0.18 eV). Harder searches on other potentials found a form over 0.05 eV lower, in the bulk or at the interface, in none of 20 random cases, and on the faces in 4 of 20. None of those tests had a compound wire or SiO2. Too few measurements could be compared to pass or fail our segregation energies at interfaces. Against the only one, a loosely measured enthalpy at Al's interface with Al₂O₃, r²SCAN bound the guest too weakly, by 57% of the measured size."], "members": [{"member": "coincidence interface of NiAl(110) with bcc Ta(110)", "r²SCAN": -0.65, "PBEsol": -0.7, "RPBE": -0.6}, {"member": "coincidence interface of NiAl(110) with N-terminated wurtzite AlN(000-1)", "note": "The clean interface already has Ni on a site of the crystal's Al (2.8 Å from the plane). Sites here are named by their atoms in the clean cell. So a guest or vacancy in such an atom's place is really on the other sublattice, and its binding includes that antisite's removal, while the other element in its place restores the crystal's order.", "r²SCAN": -0.52, "PBEsol": -0.43, "RPBE": -0.45}, {"member": "coincidence interface of NiAl(110) with O-terminated α-quartz SiO2(0001)", "note": "The clean interface already has Ni on sites of the crystal's Al (1.3 to 1.6 Å from the plane). Sites here are named by their atoms in the clean cell. So a guest or vacancy in such an atom's place is really on the other sublattice, and its binding includes that antisite's removal, while the other element in its place restores the crystal's order.", "r²SCAN": -0.66, "PBEsol": -0.56, "RPBE": -0.62}], "agreement": {"margin": 0.05, "all methods": {"on_each_member's_sign": {"agree": 3, "disagree": 0}, "on_each_pair's_order": {"agree": 2, "disagree": 0, "too_close_to_tell": 1}}, "PBEsol against r²SCAN": {"on_each_member's_sign": {"agree": 3, "disagree": 0}, "on_each_pair's_order": {"agree": 2, "disagree": 0, "too_close_to_tell": 1}, "mean_difference": 0.0467, "mean_absolute_difference_as_percent_of_the_mean_size": 13.1, "mean_absolute_difference_in_changes_between_members_as_percent_of_their_mean_size": 107.1}, "RPBE against r²SCAN": {"on_each_member's_sign": {"agree": 3, "disagree": 0}, "on_each_pair's_order": {"agree": 2, "disagree": 0, "too_close_to_tell": 1}, "mean_difference": 0.0533, "mean_absolute_difference_as_percent_of_the_mean_size": 8.7, "mean_absolute_difference_in_changes_between_members_as_percent_of_their_mean_size": 21.4}}}, {"quantity": "change in the ideal work of separation, in eV for each guest, when the interface is parted into two free faces, with the guest on the face of the wire", "methods_and_checks": ["r²SCAN relaxations, from a learned potential's search, with the other methods as single points on those structures, scaled to their own lattices. They're at 0 K, with one guest in a small periodic cell. A guest is kept to its named sort of site, in the bulk too, though it may prefer another. In our tests on 6 cases at interfaces, twice the area moved the lowest segregation energy by 0.04 eV on average (8% of the mean size, and at most 0.11 eV), and the change in the work of separation by 0.07 eV on average (8% of the mean size, and at most 0.18 eV). Harder searches on other potentials found a form over 0.05 eV lower, in the bulk or at the interface, in none of 20 random cases, and on the faces in 4 of 20. None of those tests had a compound wire or SiO2. This sort missed its lab check, of the sign of a guest's effect on adhesion. With the guest in the lowest form that counted on either face, r²SCAN (in some cases r²SCAN+rVV10) had the right sign in 12 of 13 cases where it lowers a measured adhesion, and in 6 of 11 where it raises one (3 of 11 before we found values on oxides' faces unsound, and stopped counting them). With the guest kept on the wire's face those were 9 of 13 and 9 of 11. Most of the measurements are loose, and a bare face can be far more reactive than a real one."], "members": [{"member": "coincidence interface of NiAl(110) with bcc Ta(110)", "note": "The clean NiAl parts more easily within itself, so this isn't where the joint would break, and its own atoms may also gain by staying on the other face.", "r²SCAN": 0.29, "PBEsol": 0.37, "RPBE": 0.31}, {"member": "coincidence interface of NiAl(110) with N-terminated wurtzite AlN(000-1)", "note": "In r²SCAN, PBEsol and RPBE, on the faces, the cell without the guest is magnetic, and the guest can change its moments. The clean NiAl parts more easily within itself, so this isn't where the joint would break, and its own atoms may also gain by staying on the other face. The clean interface already has Ni on a site of the crystal's Al (2.8 Å from the plane). Sites here are named by their atoms in the clean cell. So a guest or vacancy in such an atom's place is really on the other sublattice, and its binding includes that antisite's removal, while the other element in its place restores the crystal's order.", "r²SCAN": -0.08, "PBEsol": -0.1, "RPBE": -0.05}, {"member": "coincidence interface of NiAl(110) with O-terminated α-quartz SiO2(0001)", "note": "In r²SCAN, PBEsol and RPBE, on the faces, the cell without the guest is magnetic, and the guest can change its moments. The clean NiAl parts more easily within itself, so this isn't where the joint would break, and its own atoms may also gain by staying on the other face. So its faces are metastable, and the value of a guest that disturbs them is unsure by up to about 1.0 eV. The bare oxygen-rich face is far more reactive than a real one, and the lowest way of pairing its oxygens wasn't searched for. The clean interface already has Ni on sites of the crystal's Al (1.3 to 1.6 Å from the plane). Sites here are named by their atoms in the clean cell. So a guest or vacancy in such an atom's place is really on the other sublattice, and its binding includes that antisite's removal, while the other element in its place restores the crystal's order.", "r²SCAN": -0.04, "PBEsol": 0.05, "RPBE": 0.1}], "agreement": {"margin": 0.05, "all methods": {"on_each_member's_sign": {"agree": 1, "disagree": 0, "too_close_to_tell": 2}, "on_each_pair's_order": {"agree": 2, "disagree": 0, "too_close_to_tell": 1}}, "PBEsol against r²SCAN": {"on_each_member's_sign": {"agree": 2, "disagree": 0, "too_close_to_tell": 1}, "on_each_pair's_order": {"agree": 2, "disagree": 0, "too_close_to_tell": 1}, "mean_difference": 0.05, "mean_absolute_difference_as_percent_of_the_mean_size": 46.3, "mean_absolute_difference_in_changes_between_members_as_percent_of_their_mean_size": 29.7}, "RPBE against r²SCAN": {"on_each_member's_sign": {"agree": 1, "disagree": 0, "too_close_to_tell": 2}, "on_each_pair's_order": {"agree": 2, "disagree": 0, "too_close_to_tell": 1}, "mean_difference": 0.0633, "mean_absolute_difference_as_percent_of_the_mean_size": 46.3, "mean_absolute_difference_in_changes_between_members_as_percent_of_their_mean_size": 32.4}}}]}